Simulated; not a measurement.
{"formula": "Cu2Ag2Zn3", "space_group": "C2/m", "property": "electric field gradients and quadrupole couplings", "method": {"name": "r²SCAN", "program": "dft", "known_error": "In our tests on 74 crystals, 83 quadrupole couplings of various elements lay typically 10% from the measured ones, and within 25% four times in five, though small ones can be far off."}, "notes": ["The gradients are for atoms at rest. Vzz is the tensor's principal value of largest size. A coupling is the size of eQVzz/h, for the isotope's tabulated quadrupole moment Q (Stone, IAEA, INDC(NDS)-0833, 2021). A site's number counts its element's sites in the structure's order."], "caution": "Some of these results are doubtful; see the notes after them.", "values": {"sites": {"Cu": {"Vzz_1e21_V_per_m2": -0.75, "asymmetry": 0.76, "Vzz_axis": "at 17° to its shortest bond (to Cu)", "isotope": "63Cu", "quadrupole_coupling_size_MHz": 4.0, "highest_NQR_line_MHz": 2.18}, "Ag": {"Vzz_1e21_V_per_m2": 2.67, "asymmetry": 0.33}, "Zn1": {"Vzz_1e21_V_per_m2": -2.19, "asymmetry": 0.57, "isotope": "67Zn", "quadrupole_coupling_size_MHz": 6.45, "highest_NQR_line_MHz": 1.83}, "Zn2": {"Vzz_1e21_V_per_m2": 1.45, "asymmetry": 0.03, "isotope": "67Zn", "quadrupole_coupling_size_MHz": 4.28, "highest_NQR_line_MHz": 1.28}}}, "structure": {"cell": {"a": 8.461, "b": 3.907, "c": 6.03, "beta": 97.91}, "sites": [["Cu", "4i", 0.1322, 0, 0.4241], ["Ag", "4i", 0.2923, 0, 0.8469], ["Zn", "2a", 0, 0, 0], ["Zn", "4i", 0.4184, 0, 0.3077]], "relaxed_in": "r²SCAN", "starting_structure": "a calculated one from the Alexandria database"}, "ground_state": {"method": "r²SCAN", "program": "dft", "energy_above_hull_meV_per_atom": 66, "magnetic_order": "none"}, "notes_on_the_results": {"notes": ["At Cu, a coarser mesh of k-points changes the gradient by 14%.", "By Löwdin's projections, Cu's d orbitals hold 9.83 electrons, and dxy + dx²−y² − (dxz + dyz)/2 − dz² is +0.01, with z along the axis of Vzz. These counts move charge from anions to cations, so they compare only between sites with like neighbours, and to about 0.03 electron. A positive imbalance makes Vzz more positive, but uneven p orbitals, which aren't counted, often outweigh it.", "At Ag, Zn1 and Zn2, a coarser mesh of k-points may change the gradient by up to a quarter, or by 0.04 × 10²¹ V/m² where it is small."]}, "run_times": {"this_property": ["r²SCAN single point with electric field gradients, 2 runs (7 atoms): 24 s (4,200 k-points) and 33 s (1,944 k-points) on 16 vCPUs.", "r²SCAN single point (7 atoms, 972 k-points): 10 s on 16 vCPUs (AMD EPYC).", "Together these used 18 vCPU-minutes."]}}